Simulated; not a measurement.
{"formula": "TaNbSi", "space_group": "Fmmm", "property": "electric field gradients and quadrupole couplings", "method": {"name": "r²SCAN", "program": "dft", "known_error": "In our tests on 74 crystals, 83 quadrupole couplings of various elements lay typically 10% from the measured ones, and within 25% four times in five, though small ones can be far off."}, "notes": ["The gradients are for atoms at rest. Vzz is the tensor's principal value of largest size. A coupling is the size of eQVzz/h, for the isotope's tabulated quadrupole moment Q (Stone, IAEA, INDC(NDS)-0833, 2021).", "Spin–orbit coupling is left out, which can move the gradients at and beside Ta. In our tests it moved some heavy elements' by next to nothing, and Bi's in Bi₂Se₃ by over half."], "caution": "Some of these results are doubtful; see the notes after them.", "values": {"sites": {"Ta": {"Vzz_1e21_V_per_m2": 8.3, "asymmetry": 0.37, "isotope": "181Ta", "quadrupole_coupling_size_MHz": 637, "highest_NQR_line_MHz": 134}, "Nb": {"Vzz_1e21_V_per_m2": 3.2, "asymmetry": 0.46, "Vzz_axis": "along b", "isotope": "93Nb", "quadrupole_coupling_size_MHz": 24.7, "highest_NQR_line_MHz": 4.05}, "Si": {"Vzz_1e21_V_per_m2": 4.17, "asymmetry": 0.0}}}, "structure": {"cell": {"a": 5.073, "b": 8.746, "c": 8.736}, "sites": [["Ta", "8h", 0, 0.1637, 0], ["Nb", "8i", 0, 0, 0.3363], ["Si", "8f", 0.25, 0.25, 0.25]], "relaxed_in": "r²SCAN", "starting_structure": "a calculated one from the Alexandria database"}, "ground_state": {"method": "r²SCAN", "program": "dft", "energy_above_hull_meV_per_atom": 30, "magnetic_order": "none"}, "notes_on_the_results": {"notes": ["By Löwdin's projections, Nb's d orbitals hold 4.37 electrons, and dxy + dx²−y² − (dxz + dyz)/2 − dz² is +0.03, with z along the axis of Vzz. These counts move charge from anions to cations, so they compare only between sites with like neighbours, and to about 0.03 electron. A positive imbalance makes Vzz more positive, but uneven p orbitals, which aren't counted, often outweigh it.", "At Ta and Si, a coarser mesh of k-points may change the gradient by up to a quarter, or by 0.04 × 10²¹ V/m² where it is small."]}, "run_times": {"this_property": ["r²SCAN single point with electric field gradients, 2 runs (6 atoms): 6 s (13×13×13 k-mesh) and 9 s (16×16×16 k-mesh) on 16 vCPUs (AMD EPYC).", "r²SCAN single point (6 atoms, 10×10×10 k-mesh): 20 s on 4 vCPUs (AMD EPYC).", "Together these used 5.3 vCPU-minutes."]}}